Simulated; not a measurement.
{"formula": "HfW2Mn9", "space_group": "R-3m", "property": "plasma frequency and Fermi velocity", "method": {"name": "r²SCAN", "program": "The DFT code and BoltzTraP2 26.3.1", "known_error": "In our tests on 28 metals, its plasma frequencies missed the measured ones by 13% in the median and were mostly too high, most of all in the magnets Fe and FeSn, at 1.7 and 2.6 times the measured."}, "notes": ["BoltzTraP2 interpolated the bands from 1334 irreducible k-points. The sums over the Fermi surface are at 300 K, without spin–orbit coupling, averaged over magnetic domains. The plasma frequency is Drude's, unscreened. All electrons are taken to have one mean free path λ, which isn't calculated. Correlations that make electrons heavier are left out.", "These are the figures of the magnetic order that is given, and can change much with that order.", "The remaining notes are on the crystal's structure and ground state.", "r²SCAN can give a metal moments that are too large, or that the real one lacks, and can choose the wrong order.", "r²SCAN's large moments on Mn made several metals' volumes over 5% too large in our tests."], "caution": "The crystal's structure or ground state is in some doubt; see the notes after the results.", "structure": {"cell": {"a": 4.898, "c": 23.813}, "sites": [["Hf", "3a", 0, 0, 0], ["W", "6c", 0, 0, 0.1434], ["Mn", "3b", 0, 0, 0.5], ["Mn", "6c", 0, 0, 0.3373], ["Mn", "18h", 0.1614, 0.8386, 0.2464]], "relaxed_in": "r²SCAN", "starting_structure": "a calculated one from the Alexandria database"}, "values": {"plasma_frequency_eV": 1.51, "rms_fermi_velocity_1e5_m_per_s": 1.13, "resistivity_times_mean_free_path_1e-16_ohm_m2": 26.8, "lowest_plasma_frequency_eV": 1.02, "highest_plasma_frequency_eV": 1.7, "resistivity_times_mean_free_path_along_best_axis_1e-16_ohm_m2": 21.7, "resistivity_times_mean_free_path_along_worst_axis_1e-16_ohm_m2": 50.3}, "ground_state": {"method": "r²SCAN", "program": "dft", "energy_above_hull_meV_per_atom": 168, "magnetic_order": "antiferromagnetic", "kind_of_order_is_decided_in_this_method": false}, "notes_on_the_results": {"notes": ["The plasma frequency is 1.70 eV in the ab plane and 1.02 along c, with a root mean square of 1.51. On their own k-mesh, these sums have 0.94 states per eV and atom at the Fermi level.", "The resistivity times λ is 21.7 × 10⁻¹⁶ Ω m² in the ab plane and 50.3 along c, with a harmonic mean of 26.8.", "The remaining notes are on the crystal's structure and ground state.", "The magnetic order is undecided, since the lowest states are too close to rank with confidence.", "In its magnetic order, a distortion strains the crystal by up to 0.9% and shifts atoms by up to 0.07 Å, which is averaged out in the structure that is given."]}, "run_times": {"this_property": ["r²SCAN single point with band energies, 15 runs (24 atoms, 270 k-points, spin-polarised): from 1.8 min to 5.3 min (both of those: bands at 160 k-points) on 16 vCPUs, summing to 46 min.", "BoltzTraP2, band interpolation and Boltzmann transport, 4 runs (24 atoms, 26 bands): from 8 s (69 irreducible k-points) to 19 s (1,334 irreducible k-points) on 4 vCPUs (AMD EPYC), summing to 44 s.", "Together these used 12 vCPU-hours."]}}